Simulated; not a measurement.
{"formula": "GdCrSeO6", "space_group": "P-31c", "property": "relaxed structure and formation energy", "method": {"name": "r²SCAN+U (U = 1 eV on Cr)", "program": "dft", "known_error": "On oxides and halides with a U in our tests, it missed measured formation enthalpies by 0.03 eV per atom and volumes by 1% on average. Its competing phases and elements may have used any of our builds. Put on one zero, their energies agreed within 0.13 meV per atom in nine of ten, but about one magnetic run in fifty ended in another state."}, "notes": ["A learned potential took the relaxation's first steps, and DFT finished it. No distortion of lower symmetry was looked for, except any that an order of spins or orbitals brings, so the crystal may be unstable against one.", "The hull is built from a list of measured and predicted phases of these elements, in the same method. Most of those were relaxed by a learned potential and then loosely by DFT, which in a few left the potential's cell as it was.", "The energies of the metals with a U, and of O₂, F₂ and Cl₂, each have a shift that is fitted to measured formation enthalpies.", "Our list of phases has no other structure of this formula, so none was compared.", "Its gap is called direct or indirect in the zone of the magnetic cell, which is twice as large as the crystal's primitive cell and folds its bands.", "In our tests on oxides, the gap in r²SCAN with a U missed measured ones by 0.5 eV on average, and was about as often too wide as too narrow.", "r²SCAN+U can choose the wrong magnetic order, or give one to a crystal that really has none."], "values": {"formation_energy_eV_per_atom": -2.139, "energy_above_hull_meV_per_atom": 42, "band_gap_eV": 2.45, "gap_is_direct": true, "least_direct_gap_eV": 2.45, "density_g_per_cm3": 6.04, "volume_Å3_per_atom": 11.73, "magnetic_order": "antiferromagnetic", "kind_of_order_is_decided_in_this_method": true, "net_moment_μB_per_formula_unit": 0.0, "dimensions_of_bonding": 3, "is_polar": false, "nearest_neighbours_Å": {"Se–O": 1.8, "Cr–O": 1.97, "Gd–O": 2.33}, "neighbours": {"Gd": "6 O at 2.33 Å [GdO₆ octahedron, angles 86 to 94°]", "Cr": "6 O at 1.97 Å [CrO₆ octahedron, angles 76 to 95°]", "Se": "6 O at 1.80 Å [SeO₆ octahedron, angles 85 to 94°]", "O": "1 Se at 1.80 Å, 1 Cr at 1.97 Å (Se–O–Cr 99°) and 1 Gd at 2.33 Å"}, "shortest_distances_of_other_pairs_Å": {"Gd–Cr": 3.78}, "lowest_mixture_of_other_formulas": [{"formula": "Gd2(SeO3)3", "space_group": "P-1", "share_of_atoms": 0.518, "formation_energy_eV_per_atom": -2.091, "structure_is_by_analogy": true}, {"formula": "Gd2Cr3O12", "space_group": "P-42_1m", "share_of_atoms": 0.315, "formation_energy_eV_per_atom": -2.382, "structure_is_by_analogy": true}, {"formula": "CrO2", "space_group": "P4_2/mnm", "share_of_atoms": 0.167, "formation_energy_eV_per_atom": -2.077, "structure_is_from": "the Materials Project"}], "energy_above_that_mixture_meV_per_atom": 42}, "structure": {"cell": {"a": 4.985, "c": 9.812}, "sites": [["Gd", "2b", 0, 0, 0], ["Cr", "2c", "1/3", "2/3", 0.25], ["Se", "2d", "2/3", "1/3", 0.25], ["O", "12i", 0.0248, 0.3813, 0.6453]], "relaxed_in": "r²SCAN+U (U = 1 eV on Cr)", "before_relaxation": {"source": "a calculated one from the Open Quantum Materials Database", "space_group": "P-31c", "cell": {"a": 5.011, "c": 9.662}, "sites": [["Gd", "2b", 0, 0, 0], ["Cr", "2c", "1/3", "2/3", 0.25], ["Se", "2d", "2/3", "1/3", 0.25], ["O", "12i", 0.0247, 0.3804, 0.6423]]}}, "notes_on_the_results": {"notes": ["Through its 6 O, Gd shares corners with 6 Cr and 6 Se. Through its 6 O, Cr shares edges with 3 Se, and corners with 6 Gd. Through its 6 O, Se shares edges with 3 Cr, and corners with 6 Gd.", "The formation energy is relative to ferromagnetic hcp Gd, Cr's fitted energy, trigonal Se and O₂'s fitted energy.", "The relaxed crystal is itself among the listed phases, one from OQMD.", "Occupations of the d shells' natural orbitals, out of 1 for each spin, with U = 1 eV on Cr: Cr, majority 0.97 × 3, 0.31 × 2 and minority 0.25 × 2, 0.09 × 2, 0.08."]}, "run_times": {"relaxation_and_ground_state": ["The learned potential PET-OMat, first guess at the structure, which DFT may not use (18 atoms): 7 s on 4 vCPUs (Intel Xeon).", "r²SCAN+U single point, 6 runs (18 atoms, spin-polarised): from 7 s (32 k-points, light settings) to 13 s (48 k-points) on 4 vCPUs (AMD EPYC), summing to 63 s.", "r²SCAN+U single point, 5 runs (spin-polarised): from 7 s (36 atoms, 16 k-points, light settings) to 29 s (36 atoms, 128 k-points) on 16 vCPUs (AMD EPYC), summing to 70 s.", "r²SCAN+U relaxation (18 atoms, 48 k-points, spin-polarised, 6 steps): 13 s on 16 vCPUs (Intel Xeon).", "r²SCAN+U single point with band energies, 2 runs (36 atoms, 128 k-points, spin-polarised): 33 s (bands at 5 k-points) and 1.7 min (bands at 70 k-points) on 16 vCPUs.", "Together these used 62 vCPU-minutes."]}}